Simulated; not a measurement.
{"formula": "Sr3Al2ZrO9", "space_group": "P-3m1", "property": "Bader charges", "method": {"name": "r²SCAN, with Bader's analysis of the density", "program": "our DFT code", "known_error": "In our tests on over 100 crystals, our DFT code's and VASP's mean charges of an element differed by 0.01 e in the median, and by about 0.3 e at most, in perchlorates, where our DFT code's match a calculation with all the electrons."}, "notes": ["A Bader charge is not an oxidation state: in a salt it's usually smaller, and in an alloy it also counts how the atoms share the space.", "Our own script averages the atoms' charges, and gives any maximum of the density on a bond between two like atoms of a non-metal or metalloid to those atoms.", "Electrons between the atoms, as in an electride, count as an atom's unless the density has a maximum there.", "The remaining notes are on the crystal's structure and ground state.", "r²SCAN can give a metal moments that are too large, or that the real one lacks, and can choose the wrong order."], "caution": "The crystal's structure or ground state is in some doubt; see the notes after the results.", "values": {"mean_charges_e": {"Sr": 1.62, "Al": 2.6, "Zr": 2.61, "O": -1.41}, "mean_basin_volumes_Å3": {"Sr": 15.6, "Al": 3.1, "Zr": 9.5, "O": 13.1}}, "structure": {"cell": {"a": 5.533, "c": 6.79}, "sites": [["Sr", "1a", 0, 0, 0], ["Sr", "2d", "1/3", "2/3", 0.3237], ["Al", "2d", "1/3", "2/3", 0.8386], ["Zr", "1b", 0, 0, 0.5], ["O", "3e", 0.5, 0, 0], ["O", "6i", 0.1739, 0.8261, 0.6796]], "relaxed_in": "r²SCAN", "starting_structure": "a calculated one from the Alexandria database"}, "ground_state": {"method": "r²SCAN", "program": "our DFT code", "energy_above_hull_meV_per_atom": 87, "magnetic_order": "ferromagnetic"}, "notes_on_the_results": {"notes": ["The remaining notes are on the crystal's structure and ground state.", "The ground state's Fermi level lies about 0.6 eV below a gap of about 4.7 eV, with 2 holes between them for every 15 atoms. The crystal's carriers and moments are those of holes in its anions' p bands. A functional without exact exchange spreads such holes too far, and so can a hybrid on the same symmetric structure. A real crystal would probably trap them, on single anions or in bonds between two, and not be a magnetic metal."]}, "run_times": {"this_property": ["Our DFT code, r²SCAN single point with Bader charges (15 atoms, 486 k-points, spin-polarised): 22 s on 16 vCPUs (AMD EPYC)."]}}